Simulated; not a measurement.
{"series": "Al(CH3)3* + RhF6* → Al(CH3)3F* + RhF5*, on the clean faces of conductors", "what_changes": "the face", "about": "These values are gathered from the members' own records, and the series may have further members that aren't given here. A pair of members is compared in the methods that have both. The methods disagree on it if two put it in opposite orders, each by more than any stated margin, and it's otherwise too close to tell if one is within that margin. Signs are counted likewise. A percentage is null where the mean size is within the margin. Agreement between methods doesn't show that they're right.", "quantities": [{"quantity": "the reaction's energy, in eV", "methods_and_checks": ["Plane-wave PAW DFT. rev-vdW-DF2 made the structures and vibrations, from starts that learned potentials proposed, and r²SCAN+rVV10, optB88-vdW and RPBE are single points on those structures. optB88-vdW is close kin to rev-vdW-DF2, so their agreement shows little, and RPBE has no dispersion, so it binds large fragments too weakly. A star marks what is adsorbed. Each fragment is alone in its cell on a clean face, where a film that grows is crowded and rough. Energies are electronic, with no zero-point energy unless they say so. Against 9 binding energies of H, O and small molecules on Ru, Rh and Ir, derived from measurements, the mean absolute error was 0.33 eV (29% of the mean size) in rev-vdW-DF2, 0.49 (43%) in r²SCAN+rVV10, 0.33 (29%) in optB88-vdW and 0.29 (25%) in RPBE. In rev-vdW-DF2, all of them were too strong. RPBE's error is mostly that of NH₃ and two alkanes, which it binds too weakly or not at all. In rev-vdW-DF2, 7 differences between them of over 0.2 eV (0.61 on average) were 25% off, and 100% had the right sign. So rev-vdW-DF2 missed our pass mark (0.2 eV and 25%, with differences under 50% off and 85% right in sign). Trends between faces are barely tested. No measured case had a halogen, a precursor or a large ligand, or was on Mo or a compound. In all 26 whole reactions that were checked against tabulated enthalpies (of metal halides, carbonyls and RuO₄), all four methods put the way from the gaseous precursor to the film too far uphill, by a mean 1.6 to 1.9 eV a molecule (47% to 57% of the mean size). Their spread doesn't show this error, and how it's shared among the steps is unknown."], "members": [{"member": "Rh(111)", "note": "RhF6* is taken as it lands from the gas, with no full bond from its Rh to the slab. A form with one may be much lower, and may be the one in which it lands on another face. RhF6* has a moment, but r²SCAN+rVV10 would make the whole slab a magnet. So that method ran without spin, and its energy includes rev-vdW-DF2's change with spin, of -0.07 eV. Al(CH3)3F* has a pose 1.31 eV lower in rev-vdW-DF2 that counts as broken, though its Al–C distance is only 2.74 Å, so its energy depends on where a bond is taken to end.", "rev-vdW-DF2": -1.33, "r²SCAN+rVV10": -1.53, "optB88-vdW": -1.46, "RPBE": -1.26}, {"member": "RhAl(110)", "note": "RhF6* is taken as it lands from the gas, with no full bond from its Rh to the slab. A form with one may be much lower, and may be the one in which it lands on another face.", "rev-vdW-DF2": -3.38, "r²SCAN+rVV10": -3.64, "optB88-vdW": -3.64, "RPBE": -3.36}], "agreement": {"margin": 0.05, "all methods but RPBE": {"on_each_member's_sign": {"agree": 2, "disagree": 0}, "on_each_pair's_order": {"agree": 1, "disagree": 0}}, "all methods": {"on_each_member's_sign": {"agree": 2, "disagree": 0}, "on_each_pair's_order": {"agree": 1, "disagree": 0}}, "r²SCAN+rVV10 against rev-vdW-DF2": {"on_each_member's_sign": {"agree": 2, "disagree": 0}, "on_each_pair's_order": {"agree": 1, "disagree": 0}, "mean_difference": -0.23, "mean_absolute_difference_as_percent_of_the_mean_size": 9.8, "mean_absolute_difference_in_changes_between_members_as_percent_of_their_mean_size": 2.9}, "optB88-vdW against rev-vdW-DF2": {"on_each_member's_sign": {"agree": 2, "disagree": 0}, "on_each_pair's_order": {"agree": 1, "disagree": 0}, "mean_difference": -0.195, "mean_absolute_difference_as_percent_of_the_mean_size": 8.3, "mean_absolute_difference_in_changes_between_members_as_percent_of_their_mean_size": 6.3}, "RPBE against rev-vdW-DF2": {"on_each_member's_sign": {"agree": 2, "disagree": 0}, "on_each_pair's_order": {"agree": 1, "disagree": 0}, "mean_difference": 0.045, "mean_absolute_difference_as_percent_of_the_mean_size": 1.9, "mean_absolute_difference_in_changes_between_members_as_percent_of_their_mean_size": 2.4}}}, {"quantity": "the barrier, as the rise from the reactants to the highest of them, the top and the products, in eV", "methods_and_checks": ["Plane-wave PAW DFT. rev-vdW-DF2 made the structures and vibrations, from starts that learned potentials proposed, and r²SCAN+rVV10, optB88-vdW and RPBE are single points on those structures. optB88-vdW is close kin to rev-vdW-DF2, so their agreement shows little, and RPBE has no dispersion, so it binds large fragments too weakly. A star marks what is adsorbed. Each fragment is alone in its cell on a clean face, where a film that grows is crowded and rough. Energies are electronic, with no zero-point energy unless they say so. Against 15 barriers of small molecules on Ru, Rh, Ir and NiAl, derived from measurements (three are those of functionals that match molecular beams, one of them RPBE), the mean absolute error was 0.41 eV (46% of the mean size) in rev-vdW-DF2, 0.50 (55%) in r²SCAN+rVV10, 0.35 (39%) in optB88-vdW and 0.16 (18%) in RPBE. On average rev-vdW-DF2 put the 7 from the gas 0.56 eV (77%) too low, the 5 splittings on the surface 0.29 eV (31%) too low and the 3 recombinations 0.28 eV (22%) too high. In rev-vdW-DF2, 29 differences between them of over 0.2 eV (0.87 on average) were 58% off, and 86% had the right sign. So rev-vdW-DF2 missed our pass mark (0.2 eV and 25%, with differences under 50% off and 85% right in sign). RPBE met it. Trends between faces are barely tested. No measured case had a halogen, a precursor or a large ligand, or was on Mo or a silicide. In all 26 whole reactions that were checked against tabulated enthalpies (of metal halides, carbonyls and RuO₄), all four methods put the way from the gaseous precursor to the film too far uphill, by a mean 1.6 to 1.9 eV a molecule (47% to 57% of the mean size). Their spread doesn't show this error, and how it's shared among the steps is unknown."], "members": [{"member": "Rh(111)", "note": "On the lowest proposed path DFT couldn't converge this step's saddle, so the barrier is only an estimate, which may be too high or too low. Further bonds part past its top. RhF6* is taken as it lands from the gas, with no full bond from its Rh to the slab. A form with one may be much lower, and may be the one in which it lands on another face. RhF6* has a moment, but r²SCAN+rVV10 would make the whole slab a magnet. So that method ran without spin, and its energy includes rev-vdW-DF2's change with spin, of -0.07 eV. Al(CH3)3F* has a pose 1.31 eV lower in rev-vdW-DF2 that counts as broken, though its Al–C distance is only 2.74 Å, so its energy depends on where a bond is taken to end. The minimum just before the top, with the reactants side by side, lies 0.25 eV below them apart, so the barrier from there is that much higher.", "rev-vdW-DF2": 0.0, "r²SCAN+rVV10": 0.0, "optB88-vdW": 0.0, "RPBE": 0.27}, {"member": "RhAl(110)", "note": "Further bonds part past its top. RhF6* is taken as it lands from the gas, with no full bond from its Rh to the slab. A form with one may be much lower, and may be the one in which it lands on another face. The minimum just before the top, with the reactants side by side, lies 1.27 eV below them apart, so the barrier from there is that much higher.", "rev-vdW-DF2": 0.0, "r²SCAN+rVV10": 0.0, "optB88-vdW": 0.0, "RPBE": 0.0}], "agreement": {"margin": 0.05, "all methods but RPBE": {"on_each_member's_sign": {"agree": 0, "disagree": 0, "too_close_to_tell": 2}, "on_each_pair's_order": {"agree": 0, "disagree": 0, "too_close_to_tell": 1}}, "all methods": {"on_each_member's_sign": {"agree": 0, "disagree": 0, "too_close_to_tell": 2}, "on_each_pair's_order": {"agree": 0, "disagree": 0, "too_close_to_tell": 1}}, "r²SCAN+rVV10 against rev-vdW-DF2": {"on_each_member's_sign": {"agree": 0, "disagree": 0, "too_close_to_tell": 2}, "on_each_pair's_order": {"agree": 0, "disagree": 0, "too_close_to_tell": 1}, "mean_difference": 0.0, "mean_absolute_difference_as_percent_of_the_mean_size": null, "mean_absolute_difference_in_changes_between_members_as_percent_of_their_mean_size": null}, "optB88-vdW against rev-vdW-DF2": {"on_each_member's_sign": {"agree": 0, "disagree": 0, "too_close_to_tell": 2}, "on_each_pair's_order": {"agree": 0, "disagree": 0, "too_close_to_tell": 1}, "mean_difference": 0.0, "mean_absolute_difference_as_percent_of_the_mean_size": null, "mean_absolute_difference_in_changes_between_members_as_percent_of_their_mean_size": null}, "RPBE against rev-vdW-DF2": {"on_each_member's_sign": {"agree": 0, "disagree": 0, "too_close_to_tell": 2}, "on_each_pair's_order": {"agree": 0, "disagree": 0, "too_close_to_tell": 1}, "mean_difference": 0.135, "mean_absolute_difference_as_percent_of_the_mean_size": null, "mean_absolute_difference_in_changes_between_members_as_percent_of_their_mean_size": null}}}]}